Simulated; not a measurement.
{"formula": "NiCoS4", "space_group": "P2_1/c", "property": "Bader charges", "method": {"name": "r²SCAN, with Bader's analysis of the density", "program": "our DFT code", "known_error": "In our tests on over 100 crystals, our DFT code's and VASP's mean charges of an element differed by 0.01 e in the median, and by about 0.3 e at most, in perchlorates, where our DFT code's match a calculation with all the electrons."}, "notes": ["A Bader charge is not an oxidation state: in a salt it's usually smaller, and in an alloy it also counts how the atoms share the space.", "Our own script averages the atoms' charges, and gives any maximum of the density on a bond between two like atoms of a non-metal or metalloid to those atoms.", "Electrons between the atoms, as in an electride, count as an atom's unless the density has a maximum there.", "The remaining notes are on the crystal's structure and ground state.", "Without a U, r²SCAN can turn an insulating sulfide or selenide with moments into a metal, as r²SCAN did GaV₄S₈ in our tests, though most such metals had no gap in HSE06 either.", "r²SCAN can give a metal moments that are too large, or that the real one lacks, and can choose the wrong order."], "values": {"mean_charges_e": {"Ni": 0.78, "Co": 0.75, "S": -0.38}, "mean_basin_volumes_Å3": {"Ni": 10.3, "Co": 9.9, "S": 17.0}}, "structure": {"cell": {"a": 5.561, "b": 5.623, "c": 5.642, "beta": 90.38}, "sites": [["Ni", "2a", 0, 0, 0], ["Co", "2d", 0.5, 0, 0.5], ["S", "4e", 0.1148, 0.103, 0.3972], ["S", "4e", 0.3987, 0.6109, 0.3907]], "relaxed_in": "r²SCAN", "starting_structure": "a calculated one from the Materials Project"}, "ground_state": {"method": "r²SCAN", "program": "our DFT code", "energy_above_hull_meV_per_atom": 7, "magnetic_order": "ferrimagnetic"}, "run_times": {"this_property": ["Our DFT code, r²SCAN single point with Bader charges (12 atoms, 490 k-points, spin-polarised): 83 s on 16 vCPUs (AMD EPYC)."]}}